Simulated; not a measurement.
{"material": "amorphous Fe₈₀B₁₂Nb₈", "nominal_atomic_percent": {"B": 12.0, "Fe": 80.0, "Nb": 8.0}, "how_its_cells_were_made": "The learned potential PET-OMat-S 1.0 cooled 4 melts of about 100 atoms (starting temperature 2700 to 3400 K) at 75 to 93 K/ps, with its pressure corrected to DFT's, to 45% of their starting temperature, and then to 300 K in a few ps. VASP, in r²SCAN at one k-point, with collinear spin from a ferromagnetic start, then relaxed each glass's atoms and volume at 0 K. So fast a quench leaves more disorder than a real glass has, and the composition may really crystallise or unmix.", "cell": "Number 1 of 4. One cell's values scatter about the glass's.", "atoms_in_the_cell": {"B": 12, "Fe": 80, "Nb": 8}, "structure": {"method": "A learned potential's quench, relaxed in r²SCAN by VASP.", "cubic_cell_side_angstrom": 10.537, "positions_angstrom": {"B": [[1.12, 6.97, 1.27], [2.37, 2.35, 7.0], [3.65, 5.13, 9.86], [0.35, 4.54, 9.0], [3.48, 10.15, 9.94], [8.53, 1.65, 8.24], [5.46, 0.01, 2.34], [3.36, 0.75, 6.98], [8.64, 9.84, 5.37], [0.33, 10.38, 0.18], [8.72, 3.13, 4.54], [8.99, 1.97, 3.11]], "Fe": [[1.92, 5.17, 1.99], [0.24, 2.83, 7.59], [9.86, 0.28, 7.19], [8.78, 10.22, 0.65], [8.75, 7.82, 4.48], [10.0, 9.22, 9.22], [7.93, 8.54, 2.15], [9.16, 8.42, 7.06], [7.79, 1.28, 4.65], [2.87, 6.96, 5.97], [9.23, 10.28, 3.34], [5.12, 8.4, 2.34], [1.72, 2.64, 2.68], [1.67, 5.65, 10.16], [2.49, 3.73, 8.73], [1.4, 0.71, 6.17], [5.13, 3.63, 9.61], [8.5, 2.92, 6.61], [3.52, 9.8, 1.42], [8.28, 6.12, 9.71], [4.69, 8.41, 9.96], [6.72, 9.71, 4.02], [5.19, 0.02, 6.02], [2.0, 0.91, 0.69], [4.79, 7.87, 7.33], [6.07, 4.97, 3.13], [5.49, 6.17, 9.65], [3.0, 6.88, 8.65], [4.31, 1.47, 9.92], [1.72, 5.4, 4.39], [3.36, 4.25, 5.93], [4.76, 8.15, 4.89], [9.65, 7.62, 0.6], [7.09, 4.44, 0.43], [0.36, 9.18, 1.96], [3.78, 1.45, 2.22], [9.83, 1.32, 9.74], [1.77, 0.31, 3.4], [0.68, 3.1, 0.06], [8.93, 3.63, 9.14], [6.55, 2.09, 7.94], [7.88, 10.21, 8.88], [7.27, 8.31, 10.28], [10.49, 6.76, 8.71], [8.19, 5.26, 4.54], [6.27, 6.7, 1.28], [8.34, 5.82, 2.18], [5.78, 6.03, 5.8], [4.11, 6.25, 3.51], [6.8, 4.55, 8.17], [3.08, 3.27, 0.59], [7.4, 3.25, 3.01], [8.79, 2.82, 1.08], [7.49, 0.34, 6.68], [2.93, 9.55, 5.65], [10.43, 1.23, 1.84], [1.18, 8.49, 7.44], [10.47, 6.78, 2.99], [0.13, 6.71, 5.68], [5.68, 2.67, 1.36], [4.64, 4.95, 1.21], [6.01, 10.29, 0.41], [1.56, 2.99, 5.12], [7.4, 0.87, 2.12], [10.21, 4.24, 5.54], [4.35, 2.52, 7.48], [5.66, 1.57, 3.75], [1.38, 5.27, 7.18], [3.29, 9.48, 7.99], [10.25, 1.57, 4.76], [6.65, 7.14, 3.76], [7.23, 1.78, 10.11], [4.47, 5.24, 7.71], [6.9, 8.51, 6.09], [4.13, 10.14, 3.78], [5.53, 10.25, 8.47], [3.54, 1.67, 5.09], [10.07, 5.22, 0.51], [3.45, 6.93, 0.86], [6.91, 7.32, 8.13]], "Nb": [[10.21, 4.01, 2.93], [6.14, 3.34, 5.61], [1.78, 8.59, 10.23], [2.38, 7.98, 3.16], [8.65, 5.76, 6.98], [3.87, 3.68, 3.38], [0.37, 9.21, 5.0], [1.67, 0.78, 8.76]]}}, "density": {"method": "The volume that VASP's r²SCAN gave after the learned potential's quench.", "known_error": "Against 31 measured amorphous metals it was 3% high on average, and its root-mean-square error in a change was 9%.", "g_per_cm3": 7.58}}